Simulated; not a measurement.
{"formula": "Sr2Ir4ZnSn3", "space_group": "P-4m2", "property": "Mössbauer parameters", "of": {"nucleus": "193Ir"}, "method": {"name": "r²SCAN", "program": "dft", "known_error": "These runs use's own PAW data, which differ from the ground state's."}, "notes": ["Spin–orbit coupling is left out, which can move the gradients at and beside Ir and Sn. In our tests it moved some heavy elements' by next to nothing, and Bi's in Bi₂Se₃ by over half."], "structure": {"cell": {"a": 4.43, "c": 10.913}, "sites": [["Sr", "2g", 0, 0.5, 0.2518], ["Ir", "1a", 0, 0, 0], ["Ir", "1b", 0.5, 0.5, 0], ["Ir", "2g", 0, 0.5, 0.6281], ["Zn", "1c", 0.5, 0.5, 0.5], ["Sn", "1d", 0, 0, 0.5], ["Sn", "2g", 0, 0.5, 0.8698]], "relaxed_in": "r²SCAN", "starting_structure": "a calculated one from the Alexandria database"}, "values": {"sites": {"Ir1": {"isomer_shift_mm_per_s": -0.77, "quadrupole_splitting_mm_per_s": 1.71, "Vzz_1e21_V_per_m2": 11.1, "asymmetry": 0, "Vzz_axis": "along c"}, "Ir2": {"isomer_shift_mm_per_s": -0.79, "quadrupole_splitting_mm_per_s": 1.73, "Vzz_1e21_V_per_m2": 11.2, "asymmetry": 0, "Vzz_axis": "along c"}, "Ir3": {"isomer_shift_mm_per_s": 0.54, "quadrupole_splitting_mm_per_s": -2.04, "Vzz_1e21_V_per_m2": -12.3, "asymmetry": 0.7, "Vzz_axis": "along c (towards a neighbouring Sn)"}}, "mean_isomer_shift_mm_per_s": -0.12}, "ground_state": {"method": "r²SCAN", "program": "dft", "energy_above_hull_meV_per_atom": 15, "magnetic_order": "none"}, "notes_on_the_results": {"notes": ["The parameters are for atoms at rest. Velocities are for the γ ray of 73 keV. The splitting has the sign of eQVzz, for the ground level's tabulated quadrupole moment Q of +751 mb (Stone, IAEA, INDC(NDS)-0833, 2021). A site's number counts its element's sites in the structure's order.", "By Löwdin's projections in the DFT code, Ir1's d orbitals hold 8.20 electrons, and dxy + dx²−y² − (dxz + dyz)/2 − dz² is −0.19, with z along the axis of Vzz; Ir2's d orbitals hold 8.20 electrons, and dxy + dx²−y² − (dxz + dyz)/2 − dz² is −0.20, with z along the axis of Vzz; Ir3's d orbitals hold 8.40 electrons, and dxy + dx²−y² − (dxz + dyz)/2 − dz² is +0.09, with z along the axis of Vzz. These counts move charge from anions to cations, so they compare only between sites with like neighbours, and to about 0.03 electron. A positive imbalance makes Vzz more positive, but uneven p orbitals, which aren't counted, often outweigh it.", "The isomer shift is against Ir metal, from the density at the nucleus by a straight line that is fitted to the measured shifts of 7 sites. So few sites make the known error itself unsure, and five of them are complex ions, which we calculated in salts of our own choice."]}, "run_times": {"this_property": ["r²SCAN single point with electric field gradients (10 atoms, 1,960 k-points): 6.1 min on 4 vCPUs (Intel Xeon).", "r²SCAN single point with electric field gradients on a coarser k-mesh as a check (10 atoms, 800 k-points): 86 s on 4 vCPUs (Intel Xeon).", "r²SCAN single point (10 atoms, 384 k-points): 43 s on 4 vCPUs (AMD EPYC).", "Together these used 33 vCPU-minutes."]}}